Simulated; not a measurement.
{"step": "TiHBr3* + H* → TiBr3* + H2*", "face": "γ-TiAl(110)", "about": "Part of a network of reactions for the thermal atomic layer deposition of TiAl on itself. The slab was cut from the crystal at rev-vdW-DF2's lattice (a = 2.808, c = 4.064 Å), and is 8.4 Å thick, with its lowest 57% of atoms held and Al outermost. Its indices are those of the usual four-atom cell, whose a is √2 times that one. In rev-vdW-DF2 it had the lowest surface energy, by only 1 to 3%, of 8 endings of 5 low-index faces that aren't polar, each in its smallest cell, at chemical potentials midway between those of the film's equilibria with its two neighbouring solids. In rev-vdW-DF2's tests of this slab with Cl, CO and an adatom, a finer k-mesh than the energies' moved an energy of adsorption by up to 0.02 eV (1.3%), a wider cell (where the site was the same) by 0.02 eV (1.4%), and more held layers by 0.09 eV (6.0%), where the percentages are of those energies' mean size. The film is taken to be this form of the crystal, though it may grow in another, or be amorphous. The clean slab has no moment in rev-vdW-DF2, but r²SCAN+rVV10 has a magnetic state that is 5 meV an atom lower, which isn't used.", "method": "Plane-wave PAW DFT in our DFT code. rev-vdW-DF2 made the structures and vibrations, from starts that learned potentials proposed, and r²SCAN+rVV10, optB88-vdW and RPBE are single points on those structures. optB88-vdW is close kin to rev-vdW-DF2, so their agreement shows little, and RPBE has no dispersion, so it binds large fragments too weakly. A star marks what is adsorbed. Each fragment is alone in its cell on a clean face, where a film that grows is crowded and rough. Energies are electronic, with no zero-point energy unless they say so. The slab is Al48Ti36, with its lowest 48 atoms held, in a cell of 1.37 nm² by 25 Å, with a dipole correction. Its k-mesh is 2×2 shifted for structures and 3×3 for energies, which are extrapolated from a Gaussian smearing of 0.2 eV. Each energy had a search for lower electronic states. rev-vdW-DF2's also tested for a magnet, and the other methods have spin only where it found one. Wavenumbers are with the slab held still, so by the reduced mass the stretch of a bond to one of its atoms is too low, by up to about half where that atom is much the lighter. Reactants and products are each at their lowest found, and apart, from runs that aren't among those timed here. For a metal complex that any cycle doses, a whole silane, H2, O2, O3 and N2O, that is only among the forms in which it lands from the gas. Atoms count as bonded within 1.22 times the sum of their covalent radii plus 0.1 Å, and hollows of different stacking aren't told apart.", "search": "The learned potential PET-MAD began 18 scans and 40 guesses with the bonds half made, and refined the lowest. Another learned potential climbed from 32 copies of the lowest tops. DFT tried 2 of the lowest paths, and a lower one may exist. Moves between sites and conformers are taken to be faster than the step. One calculator jumped between all these structures, which is the likely cause of any warning on its trajectory's energy.", "known_errors": ["Against 15 barriers of small molecules on Ru, Rh, Ir and NiAl, derived from measurements (three are those of functionals that match molecular beams, one of them RPBE), the mean absolute error was 0.41 eV (46% of the mean size) in rev-vdW-DF2, 0.50 (55%) in r²SCAN+rVV10, 0.35 (39%) in optB88-vdW and 0.16 (18%) in RPBE. On average rev-vdW-DF2 put the 7 from the gas 0.56 eV (77%) too low, the 5 splittings on the surface 0.29 eV (31%) too low and the 3 recombinations 0.28 eV (22%) too high. In rev-vdW-DF2, 29 differences between them of over 0.2 eV (0.87 on average) were 58% off, and 86% had the right sign. So rev-vdW-DF2 missed our pass mark (0.2 eV and 25%, with differences under 50% off and 85% right in sign). RPBE met it. Trends between faces are barely tested. No measured case had a halogen, a precursor or a large ligand, or was on Mo or a silicide.", "In all 26 whole reactions that were checked against tabulated enthalpies (of metal halides, carbonyls and RuO₄), all four methods put the way from the gaseous precursor to the film too far uphill, by a mean 1.6 to 1.9 eV a molecule (47% to 57% of the mean size). Their spread doesn't show this error, and how it's shared among the steps is unknown.", "A random 162 steps were searched again on PET-MAD alone, about three times as hard and from another seed. In rev-vdW-DF2 its top was over 0.1 eV lower (about 14% of a typical barrier) in 24, and that much higher in 11. Only 10 of the lower ones were converged saddles that lead to the products, and those were at most 0.5 eV lower.", "As a test of the program alone, VASP made r²SCAN+rVV10 single points on the same structures for 1099 steps of smaller fragments without spin. Its barriers differed from our DFT code's by a mean 0.004 eV (0.6% of their mean size), and by at most 0.03."], "outcome": "The top is a saddle that was converged on DFT's forces, with a negative curvature along its mode. DFT relaxations from its two sides gave the structures before and after it. Those could stop at 0.05 eV/Å, so either may be a shelf and no true minimum. It's the highest point of a path of several stages, not all of which DFT followed.", "top_above_the_reactants_eV": {"rev-vdW-DF2": 1.47, "r²SCAN+rVV10": 1.54, "optB88-vdW": 1.48, "RPBE": 1.38, "range": "0.16 eV, 11% of their mean size (0.07 eV without RPBE)"}, "reaction_energy_eV": {"rev-vdW-DF2": 1.04, "r²SCAN+rVV10": 1.2, "optB88-vdW": 1.03, "RPBE": 0.76, "range": "0.44 eV, 44% of their mean size (0.17 eV without RPBE)", "signs": "agree"}, "rates": {"about": "By transition-state theory, at kT/h over the highest in free energy of the top and the two sides, with no tunnelling, diffusion or count of equivalent paths. Where two fragments meet, a constant is per site, and is to be multiplied by both coverages. The adsorbate's atoms vibrate harmonically on a rigid slab, with imaginary modes and those under 50 cm⁻¹ raised to that, which understates the entropy of what is loosely bound.", "°C": [200, 300, 400], "forward": {"rev-vdW-DF2_zero_point_change_to_the_top_eV": -0.06, "rev-vdW-DF2_prefactor_over_the_top_at_300_°C_per_s": "1.6e+13", "log10_rate_constant_per_s": {"rev-vdW-DF2": [-1.9, 0.8, 2.7], "r²SCAN+rVV10": [-2.6, 0.2, 2.2], "optB88-vdW": [-2.0, 0.7, 2.6], "RPBE": [-0.9, 1.6, 3.4], "range": [1.7, 1.4, 1.2], "range_without_RPBE": [0.7, 0.6, 0.5]}}, "backward": {"rev-vdW-DF2_zero_point_change_to_the_top_eV": 0.02, "rev-vdW-DF2_prefactor_over_the_top_at_300_°C_per_s": "7.4e+09", "log10_rate_constant_per_s": {"rev-vdW-DF2": [5.3, 6.0, 6.4], "r²SCAN+rVV10": [6.3, 6.7, 7.1], "optB88-vdW": [5.1, 5.8, 6.2], "RPBE": [3.2, 4.2, 4.9], "range": [3.1, 2.5, 2.2], "range_without_RPBE": [1.2, 0.9, 0.9]}}}, "in_rev-vdW-DF2": {"apart": {"TiHBr3*": "Ti to 4 Al and 1 Ti; Br to 1 Al (×3); H to 1 Al", "H*": "H to 1 Al and 2 Ti", "TiBr3*": "Ti to 4 Al and 1 Ti; Br to 1 Al (×3)", "H2*": "no bond to the slab"}, "along_the_path": {"before": {"eV_against_the_top_on_the_structures_mesh": -0.03, "parting_Ti1–H5_Å": 1.83, "forming_H5–H6_Å": 1.72, "bonded": "Ti to 4 Al and 1 Ti; Br to 1 Al (×3); H to 1 Al"}, "top": {"eV_against_the_top_on_the_structures_mesh": 0.0, "parting_Ti1–H5_Å": 1.81, "forming_H5–H6_Å": 1.27, "bonded": "Ti to 4 Al and 1 Ti; Br to 1 Al (×3); H to 1 Al"}, "after": {"eV_against_the_top_on_the_structures_mesh": -0.21, "parting_Ti1–H5_Å": 2.04, "forming_H5–H6_Å": 0.81, "bonded": "Ti to 4 Al and 1 Ti; Br to 1 Al (×3)"}}, "at_the_top": {"bonds_to_the_slab_Å": {"Ti1–Al(s)": [2.73, 2.96, 2.99, 3.14], "Ti1–Ti(s)": [2.9], "Br2–Al(s)": [2.47], "Br3–Al(s)": [2.52], "Br4–Al(s)": [2.5], "H5–Al(s)": [1.86]}, "own_bonds_Å": {"Ti1–Br2": 2.64, "Ti1–Br3": 2.6, "Ti1–Br4": 2.68, "Ti1–H5": 1.81, "Ti1–H6": 1.72}, "bader_charge_e": -1.59, "bader_charges_e": {"Ti1": 1.29, "Br2": -0.7, "Br3": -0.69, "Br4": -0.73, "H5": -0.53, "H6": -0.25}, "work_function_eV": {"clean": 4.29, "with_it": 4.82}, "d_band_centre_of_the_bonded_atoms_when_clean_eV": 1.13, "largest_move_of_a_slab_atom_Å": 0.17, "wavenumbers_cm-1": "655i 31 46 53 85 90 101 123 126 132 172 212 238 611 700 805 1412 1586", "structure_Å": "Ti1 0.00 0.00 1.65; Br2 -1.79 1.70 2.58; Br3 1.67 -1.83 2.45; Br4 1.79 1.75 2.62; H5 -1.40 -1.12 1.92; H6 -0.76 -0.81 2.97; Ti(s) 0.16 0.21 -1.23; Al(s) -1.93 -1.21 0.14; Al(s) 2.25 -1.19 0.08; Al(s) -1.94 1.62 0.11; Al(s) 2.23 1.62 0.16"}}, "doubts": ["Some of these results are doubtful; see the notes after them."], "notes_on_the_results": {"doubts": ["TiBr3* has a moment, but r²SCAN+rVV10 would make the whole slab a magnet. So that method ran without spin, and its energy includes rev-vdW-DF2's change with spin, of -0.00 eV.", "TiBr3* has a moment in RPBE that differs from rev-vdW-DF2's by over 2 μB, so that energy may include the slab's own magnetism."]}, "run_times": ["a search for a fragment's poses with the learned potential PET-MAD (89 atoms): 621 s on 16 vCPUs (Intel Xeon).", "a search for a step's saddles with the learned potential PET-MAD (90 atoms): 1,512 s on 16 vCPUs (AMD EPYC).", "rev-vdW-DF2 search for a saddle and its ends in our DFT code, with the learned potential PET-MAD choosing the steps (90 atoms): 873 s on 16 vCPUs (AMD EPYC).", "rev-vdW-DF2 relaxation of a slab in our DFT code (84 atoms): 24 s on 16 vCPUs (AMD EPYC).", "rev-vdW-DF2 single point on a slab in our DFT code, with a search for lower electronic states, 3 runs (84 to 90 atoms): 22 to 798 s each on 16 vCPUs (AMD EPYC, Intel Xeon).", "r²SCAN+rVV10 single point on a slab in our DFT code, with a search for lower electronic states, 2 runs (84 to 90 atoms): 85 to 177 s each on 16 vCPUs (AMD EPYC, Intel Xeon).", "optB88-vdW single point on a slab in our DFT code, with a search for lower electronic states, 2 runs (84 to 90 atoms): 35 to 39 s each on 16 vCPUs (AMD EPYC).", "RPBE single point on a slab in our DFT code, with a search for lower electronic states, 2 runs (84 to 90 atoms): 26 to 59 s each on 16 vCPUs (AMD EPYC, Intel Xeon).", "searches for saddles and their ends with a learned potential, and not DFT (90 atoms): 29 s on one shared H100.", "rev-vdW-DF2 force constants of an adsorbate by finite differences in our DFT code (90 atoms): 392 s on 16 vCPUs (AMD EPYC)."]}